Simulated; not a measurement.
{"formula": "K2CeUS4", "space_group": "P2/m", "property": "plasma frequency and Fermi velocity", "method": {"name": "r²SCAN+rVV10", "program": "The DFT code and BoltzTraP2 26.3.1", "known_error": "In our tests on 28 metals, its plasma frequencies missed the measured ones by 13% in the median and were mostly too high, most of all in the magnets Fe and FeSn, at 1.7 and 2.6 times the measured."}, "notes": ["BoltzTraP2 interpolated the bands from 3746 irreducible k-points. The sums over the Fermi surface are at 300 K, without spin–orbit coupling, averaged over magnetic domains. The plasma frequency is Drude's, unscreened. All electrons are taken to have one mean free path λ, which isn't calculated. Correlations that make electrons heavier are left out.", "In reality an actinide's 5f bands are much changed by spin–orbit coupling and by correlation, which are left out, so these figures are only a rough guide wherever those bands reach the Fermi level.", "These are the figures of the magnetic order that is given, and can change much with that order.", "Where Ce's 4f states lie at the Fermi level, their correlation can make the real velocity and plasma frequency far lower.", "The remaining notes are on the crystal's structure and ground state.", "r²SCAN leaves the 4f electron of trivalent Ce at the Fermi level, which can make an insulator a metal. A partly filled 4f shell has several states in r²SCAN, and a calculation can end in one that is up to 0.1 eV per atom above the lowest.", "A partly filled 5f shell has several states in r²SCAN, and a calculation can end in one that is up to 0.1 eV per atom above the lowest, with another gap and another ranking of the magnetic orders.", "The ground state's moments on uranium are the spins alone, without the orbital moments that spin–orbit coupling brings. The real moments on uranium, and their order, may be quite different, or they may vanish.", "r²SCAN puts the filled 5f levels of uranium too high and the empty ones too low, which can close a gap, and then makes its magnetic order unreliable.", "r²SCAN+rVV10 can give a metal moments that are too large, or that the real one lacks, and can choose the wrong order."], "caution": "Some of these results are doubtful; see the notes after them.", "structure": {"cell": {"a": 7.239, "b": 4.174, "c": 7.665, "beta": 108.29}, "sites": [["K", "1a", 0, 0, 0], ["K", "1e", 0.5, 0.5, 0], ["Ce", "1f", 0, 0.5, 0.5], ["U", "1g", 0.5, 0, 0.5], ["S", "2m", 0.2414, 0, 0.7106], ["S", "2n", 0.2675, 0.5, 0.2908]], "relaxed_in": "r²SCAN+rVV10", "starting_structure": "a calculated one from the Alexandria database"}, "values": {"plasma_frequency_eV": 0.17, "rms_fermi_velocity_1e5_m_per_s": 1.49, "resistivity_times_mean_free_path_1e-16_ohm_m2": null, "lowest_plasma_frequency_eV": 0.11, "highest_plasma_frequency_eV": 0.22, "resistivity_times_mean_free_path_along_best_axis_1e-16_ohm_m2": null, "resistivity_times_mean_free_path_along_worst_axis_1e-16_ohm_m2": null, "spin_polarisation_of_current_percent": 100}, "ground_state": {"method": "r²SCAN+rVV10", "program": "dft", "energy_above_hull_meV_per_atom": 0, "magnetic_order": "ferromagnetic", "kind_of_order_is_decided_in_this_method": false}, "notes_on_the_results": {"notes": ["The plasma frequency is 0.22 eV along b, 0.16 at 6° from a and 0.11 at 6° from the normal to the ab plane, with a root mean square of 0.17.", "The resistivity times λ is 1600 × 10⁻¹⁶ Ω m² along b, 3500 at 2° from a and 6700 at 2° from the normal to the ab plane, with a harmonic mean of 2800. A product of over 999 isn't given as a value, since it is only rough, and the k-mesh's noise can make it far too low.", "The mean plasma frequency is 0.17 eV for the majority spin and 0.00 eV for the minority spin, which add in squares. In these sums the two spins have 0.01 and 0.00 states per eV and atom. With one relaxation time, the current's spin polarisation is 100%, in favour of the majority spin.", "A plasma frequency under 0.2 eV may be mostly the k-mesh's noise.", "In this method it has few carriers, whose number rests on a slight overlap of the bands, so these figures are only rough.", "The remaining notes are on the crystal's structure and ground state.", "The magnetic order is undecided, since an order that lay near or below parallel spins in rougher runs has no final run on this structure.", "The ground state's bands, in r²SCAN+rVV10, touch or overlap only slightly, and that functional can close a real gap.", "Spin–orbit coupling takes the ground state's density of states at the Fermi level from 0.03 to 0.08 per eV per atom."]}, "run_times": {"this_property": ["r²SCAN+rVV10 single point with band energies, 11 runs (8 atoms, 420 k-points, spin-polarised): from 73 s (bands at 644 k-points) to 3.1 min (bands at 937 k-points) on 16 vCPUs (Intel Xeon), summing to 22 min.", "BoltzTraP2, band interpolation and Boltzmann transport, 3 runs (8 atoms, 7 bands): from 3 s (170 irreducible k-points) to 6 s (1,288 irreducible k-points) on 4 vCPUs, summing to 12 s.", "BoltzTraP2, band interpolation and Boltzmann transport (8 atoms, 7 bands, 3,746 irreducible k-points): 24 s on 32 vCPUs (AMD EPYC).", "Together these used 6.2 vCPU-hours."]}}